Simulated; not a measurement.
{"formula": "Tl2OsCl6", "space_group": "I4/mmm", "property": "altermagnetism and spin splitting", "method": {"name": "r²SCAN+rVV10", "program": "dft", "known_error": "Its classing of a given order agreed with a second analysis for all 137 antiferromagnets in our tests, so it is as sure as the calculated order and structure."}, "notes": ["These values belong to the calculated collinear order, which may well not be the real one, and another order would have others.", "In the calculated order, spins are opposed in all of the Os–Os pairs at 6.78 Å and in none at 7.01 Å. The real crystal's pattern can be another.", "The values leave out spin–orbit coupling.", "The remaining notes are on the crystal's structure and ground state.", "Without a U, the gap in r²SCAN+rVV10 of a compound with moments on an open d shell can be several times too narrow.", "With spin–orbit coupling a gap in r²SCAN+rVV10 is usually too narrow, so it needn't be nearer the real one than the gap without.", "The magnetic orders were compared without spin–orbit coupling, which is strong on Os, and can change which is lowest.", "r²SCAN+rVV10 can choose the wrong magnetic order, or give one to a crystal that really has none."], "caution": "The crystal's structure or ground state is in some doubt; see the notes after the results.", "structure": {"cell": {"a": 7.013, "c": 9.247}, "sites": [["Tl", "4d", 0, 0.5, 0.25], ["Os", "2a", 0, 0, 0], ["Cl", "4e", 0, 0, 0.2488], ["Cl", "8h", 0.2369, 0.2369, 0]], "relaxed_in": "r²SCAN+rVV10", "starting_structure": "a calculated one, made by putting other elements into a structure from the Materials Project or the Crystallography Open Database and relaxing it with the learned potential PET-OMat"}, "values": {"is_altermagnet": false, "largest_spin_moment_within_a_sphere_μB": 1.14}, "ground_state": {"method": "r²SCAN+rVV10", "program": "dft", "energy_above_hull_meV_per_atom": 0, "magnetic_order": "antiferromagnetic", "kind_of_order_is_decided_in_this_method": false}, "notes_on_the_results": {"notes": ["It isn't an altermagnet, since a translation takes one spin's atoms to the other's, which makes the two spins' bands the same at every k-point. None of the orders that were searched is one.", "The remaining notes are on the crystal's structure and ground state.", "The crystal's relaxation began in space group Fm-3m with 9 atoms in the primitive cell, and didn't keep that symmetry.", "The magnetic order is undecided, since the states that were compared may fill their orbitals differently.", "Against the structure on which the magnetic orders were first compared, the lowest one's relaxation strains the crystal by up to 4.3% and shifts atoms by up to 0.08 Å."]}}